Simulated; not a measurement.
{"formula": "FeSe2", "space_group": "Pnnm", "property": "relaxed structure and ground state", "method": {"name": "RPBE", "program": "dft", "in_general": "The crystal is relaxed with density functional theory in a plane-wave PAW code, using RPBE, a GGA functional, with spin. DFT starts from a learned potential's guess (PET-MAD or PET-OMat) where that lies near the starting structure, and from the starting structure too where the guess goes far. A few collinear magnetic orders are tried wherever a moment survives, and the relaxation keeps the starting symmetry unless such an order lowers it. All this is at 0 K, for perfectly ordered crystals, without zero-point energy, spin–orbit coupling, a Hubbard U or long-range dispersion forces."}, "structure": {"cell": {"a": 4.844, "b": 5.825, "c": 3.629}, "sites": [["Fe", "2a", 0, 0, 0], ["Se", "4g", 0.2179, 0.368, 0]], "relaxed_in": "RPBE", "starting_structure": "a measured one from the Crystallography Open Database", "before_relaxation": {"space_group": "Pnnm", "cell": {"a": 4.788, "b": 5.778, "c": 3.582}, "sites": [["Fe", "2a", 0, 0, 0], ["Se", "4g", 0.2148, 0.3692, 0]]}}, "values": {"volume_Å3_per_atom": 17.07, "density_g_per_cm3": 6.93, "formation_energy_eV_per_atom": -0.214, "band_gap_eV": 0.36, "least_direct_gap_eV": 0.8, "magnetic_order": "none"}, "measured": ["Measured at 198 K: a = 4.788 Å, b = 5.778 Å and c = 3.582 Å (Lavina et al., Crystals, 2018; COD 9017436). The relaxed volume is 3.3% larger. In the measured cell, the relaxed fractional coordinates put every atom within 0.02 Å of its measured place."], "notes_on_the_results": {"notes": ["Relaxed FeSe₂: space group Pnnm, 6 atoms in the primitive cell, 17.07 Å³ per atom, 6.93 g/cm³", "Neighbours: Fe has 6 Se (2 at 2.39 and 4 at 2.40 Å) [FeSe₆ octahedron, angles 82 to 98°]. Se has 3 Fe (1 at 2.39 and 2 at 2.40 Å) and 1 Se at 2.61 Å. The shortest Fe–Fe distance is 3.63 Å.", "Formation energy: −0.214 eV per atom, from ferromagnetic bcc Fe (space group Im-3m) and trigonal Se (space group P3_121).", "Magnetism: no moments. No lower state came from starting with parallel or opposed spins.", "Band gap (RPBE): 0.36 eV, indirect, from a point near k = (0.36, 0, 0) to the zone-boundary point k = (0, 0.5, 0.5). The least direct gap is 0.80 eV, at a point near k = (0.01, 0.43, 0.36). Here k is in the reciprocal axes of the conventional cell."]}, "run_times": {"this_calculation": ["RPBE single point, 12 runs: from 3 s (6 atoms, 120 k-points, light settings) to 5.7 min (6 atoms, 280 k-points, spin-polarised, light settings) on 4 vCPUs, summing to 10 min.", "RPBE single point, 2 runs (12 atoms, spin-polarised, light settings): 2.7 min (144 k-points) and 4.1 min (189 k-points) on 16 vCPUs.", "RPBE relaxation (6 atoms, 200 k-points, 7 steps): 39 s on 4 vCPUs (Intel Xeon).", "RPBE single point with band energies, 4 runs (6 atoms, 224 k-points): from 3 s (bands at 30 k-points) to 9 s (bands at 214 k-points) on 4 vCPUs (AMD EPYC), summing to 21 s.", "Together these used 2.5 vCPU-hours."]}}